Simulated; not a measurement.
{"formula": "Cs2Cd(SeO3)2", "space_group": "R-3m", "property": "Bader charges", "method": {"name": "r²SCAN, with Bader's analysis of the density", "program": "our DFT code", "known_error": "In our tests on over 100 crystals, our DFT code's and VASP's mean charges of an element differed by 0.01 e in the median, and by about 0.3 e at most, in perchlorates, where our DFT code's match a calculation with all the electrons."}, "notes": ["A Bader charge is not an oxidation state: in a salt it's usually smaller, and in an alloy it also counts how the atoms share the space.", "Our own script averages the atoms' charges, and gives any maximum of the density on a bond between two like atoms of a non-metal or metalloid to those atoms.", "The remaining notes are on the crystal's structure and ground state.", "The gap in r²SCAN is typically 20 to 30% too narrow, by our tests."], "structure": {"cell": {"a": 5.837, "c": 20.978}, "sites": [["Cs", "6c", 0, 0, 0.1993], ["Cd", "3a", 0, 0, 0], ["Se", "6c", 0, 0, 0.3694], ["O", "18h", 0.1527, 0.8473, 0.5962]], "relaxed_in": "r²SCAN", "starting_structure": "a measured one from the Crystallography Open Database"}, "values": {"mean_charges_e": {"Cs": 0.88, "Cd": 1.37, "Se": 1.96, "O": -1.17}, "mean_basin_volumes_Å3": {"Cs": 31.9, "Cd": 14.9, "Se": 15.1, "O": 16.1}}, "ground_state": {"method": "r²SCAN", "program": "our DFT code", "energy_above_hull_meV_per_atom": 0, "magnetic_order": "none"}, "run_times": {"this_property": ["Our DFT code, r²SCAN single point with Bader charges (11 atoms, 196 k-points): 13 s on 4 vCPUs (AMD EPYC)."]}}